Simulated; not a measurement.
{"formula": "Y3Ru2Cu", "space_group": "P4/mmm", "property": "Mössbauer parameters", "of": {"nucleus": "99Ru"}, "method": {"name": "r²SCAN", "program": "dft", "known_error": "In our tests its isomer shifts missed 11 measured ones by 0.06 mm/s on average, of a range of 1.9."}, "notes": ["The parameters are for atoms at rest. Velocities are for the γ ray of 89.4 keV. The coupling is eQVzz, for the excited level's tabulated quadrupole moment Q of +231 mb (Stone, IAEA, INDC(NDS)-0833, 2021).", "The isomer shift is against Ru metal, from the density at the nucleus by a straight line that is fitted to the measured shifts of 11 sites. Four of those are complex ions, which we calculated in salts of our own choice. We haven't compared this nucleus's calculated couplings with measured ones."], "structure": {"cell": {"a": 3.398, "c": 10.407}, "sites": [["Y", "1a", 0, 0, 0], ["Y", "2g", 0, 0, 0.3237], ["Ru", "2h", 0.5, 0.5, 0.1683], ["Cu", "1d", 0.5, 0.5, 0.5]], "relaxed_in": "r²SCAN", "starting_structure": "a calculated one from the Open Quantum Materials Database"}, "values": {"sites": {"Ru": {"isomer_shift_mm_per_s": -0.12, "quadrupole_coupling_mm_per_s": 0.2, "Vzz_1e21_V_per_m2": 2.61, "asymmetry": 0, "Vzz_axis": "along c"}}}, "ground_state": {"method": "r²SCAN", "program": "dft", "energy_above_hull_meV_per_atom": 7, "magnetic_order": "none"}, "notes_on_the_results": {"notes": ["By Löwdin's projections, Ru's d orbitals hold 7.56 electrons, and dxy + dx²−y² − (dxz + dyz)/2 − dz² is −0.07, with z along the axis of Vzz. These counts move charge from anions to cations, so they compare only between sites with like neighbours, and to about 0.03 electron. A positive imbalance makes Vzz more positive, but uneven p orbitals, which aren't counted, often outweigh it."]}, "run_times": {"this_property": ["r²SCAN single point with electric field gradients (6 atoms, 3,240 k-points): 10 s on 16 vCPUs (AMD EPYC).", "r²SCAN single point with electric field gradients (6 atoms, 1,536 k-points): 19 s on 4 vCPUs (AMD EPYC).", "r²SCAN single point (6 atoms, 726 k-points): 18 s on 4 vCPUs (AMD EPYC).", "Together these used 5.1 vCPU-minutes."]}}